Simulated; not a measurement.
{"formula": "MnNiPt6", "space_group": "P4/mmm", "property": "orbital make-up of the electronic states", "method": {"name": "r²SCAN, with Löwdin's projections of the states", "program": "our DFT code", "known_error": "In our tests on 61 crystals, our DFT code and VASP agreed within 0.05 eV on a centre and 1 point on a share nine times in ten, but another choice of orbitals often changes a share by 10 to 60% of itself, and typically moves a centre by 0.1 eV, or by 0.3 for an early metal's d and 0.7 for a metal's p."}, "notes": ["Our DFT code projects the states on free atoms' orbitals, made orthogonal by Löwdin's method, and our own script averages over energy, so counts and shares are approximate.", "A shell's centre is the mean energy of the middle 80% of its filled states, over all its element's atoms, and its marks are the means around their 10% and 90% points. Its count includes its share of the bonds, so a formally empty shell has one too.", "Energies are from the Fermi level, and states are counted down to −12 eV. A shell may have gaps between its marks, so its centre is a mean and needn't be a level. Weight in a distant band can pull a mark far out, and the centre too.", "Densities of states are of both spins, and are converged to about 5%, except beside narrow peaks and in dips. Those at the Fermi level are averaged over about 0.1 eV, so beside a steep edge they take in its tail.", "The rest of the states lies in shells that aren't named, such as most elements' outer s, or in no orbital, as between the atoms. Most metals' empty p shells aren't projected on, so their neighbours' counts and shares take in part of that weight.", "These states are calculated without spin–orbit coupling, which would split Pt 5d.", "The remaining notes are on the crystal's structure and ground state.", "r²SCAN can give a metal moments that are too large, or that the real one lacks, and can choose the wrong order."], "caution": "The crystal's structure or ground state is in some doubt; see the notes after the results.", "structure": {"cell": {"a": 3.88, "c": 7.778}, "sites": [["Mn", "1a", 0, 0, 0], ["Ni", "1b", 0, 0, 0.5], ["Pt", "1c", 0.5, 0.5, 0], ["Pt", "1d", 0.5, 0.5, 0.5], ["Pt", "4i", 0, 0.5, 0.2537]], "relaxed_in": "r²SCAN", "starting_structure": "a calculated one from the Alexandria database"}, "values": {"filled_shells": {"Mn 3d": {"electrons_per_atom": 5.5, "centre_eV": -2.89, "lower_mark_eV": -5.3, "upper_mark_eV": -1.0}, "Ni 3d": {"electrons_per_atom": 8.7, "centre_eV": -1.99, "lower_mark_eV": -4.2, "upper_mark_eV": -0.4}, "Pt 5d": {"electrons_per_atom": 9.0, "centre_eV": -3.55, "lower_mark_eV": -6.1, "upper_mark_eV": -0.9}}, "states_at_the_fermi_level_per_eV_per_atom": 0.91, "mean_states_per_eV_per_atom_in_ranges_from_the_fermi_level": {"−1.5 to 0 eV": 1.24, "−0.3 to 0 eV": 0.98, "0 to 0.3 eV": 0.95, "0 to 1.5 eV": 0.49}, "shares_at_the_fermi_level_percent": {"Pt 5d": 71, "Ni 3d": 17, "Mn 3d": 3, "the rest": 9}, "states_at_the_fermi_level_per_eV_per_atom_of_its_element": {"Mn 3d": 0.2, "Ni 3d": 1.25, "Pt 5d": 0.86}}, "ground_state": {"method": "r²SCAN", "program": "our DFT code", "energy_above_hull_meV_per_atom": 15, "magnetic_order": "antiferromagnetic"}, "notes_on_the_results": {"notes": ["Within 1.5 eV of the Fermi level the density of states, per eV and atom and averaged over about 0.1 eV, is highest (1.55) at −1.35 eV. Within 1.5 eV of the Fermi level it is lowest (0.14) at +1.45 eV.", "The remaining notes are on the crystal's structure and ground state.", "In its magnetic order, a distortion strains the crystal by up to 0.5% and shifts atoms by up to 0.02 Å, which is averaged out in the structure that is given."]}, "run_times": {"this_property": ["Our DFT code, r²SCAN single point with density of states (16 atoms, 225 k-points, 1,377-point k-mesh for the density of states, spin-polarised): 6.5 min on 16 vCPUs (Intel Xeon)."]}}